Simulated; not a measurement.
{"formula": "TiV2O6", "space_group": "Cm", "property": "refractive index and optical absorption", "method": {"name": "r²SCAN+U by independent particles, moved to HSE06's gap, without excitons, local fields, phonons or spin–orbit coupling", "program": "dft", "known_error": "We have no test on magnets, and in our tests on 54 other crystals with direct gaps over 1.2 eV, it missed the refractive index measured below the gap by 3% on average."}, "notes": ["The onsets share the error of HSE06's gap. In our tests on seven magnetic oxides of Ti or V, HSE06's gap was 0.9 to 2.2 eV wider than the measured one.", "The remaining notes are on the crystal's structure and ground state.", "r²SCAN+U can choose the wrong magnetic order, or give one to a crystal that really has none.", "A U can give moments to a compound with one d electron that really has none, as it does the metal SrVO₃, and VO₂, whose ions really pair."], "caution": "Some of these results are doubtful; see the notes after them.", "structure": {"cell": {"a": 9.202, "b": 3.829, "c": 5.902, "beta": 108.9}, "sites": [["Ti", "2a", 0, 0, 0], ["V", "2a", 0.077, 0, 0.5767], ["V", "2a", 0.726, 0, 0.3418], ["O", "2a", 0.176, 0, 0.8713], ["O", "2a", 0.1883, 0, 0.3442], ["O", "2a", 0.5487, 0, 0.0601], ["O", "2a", 0.59, 0, 0.5251], ["O", "2a", 0.8877, 0, 0.2372], ["O", "2a", 0.8936, 0, 0.6829]], "relaxed_in": "r²SCAN+U (U = 1.4 eV on Ti and 1 eV on V)", "starting_structure": "a calculated one from the Alexandria database"}, "values": {"refractive_index_at_long_wavelengths": 2.33, "electronic_permittivity": 5.45, "refractive_index_at_589_nm": 2.46, "refractive_index_at_589_nm_by_polarisation": {"at 31° from a": 2.33, "at 6° from b": 2.37, "at 13° from c": 2.65}, "birefringence_at_long_wavelengths": 0.265, "birefringence_at_589_nm": 0.321, "abbe_number": null, "onset_of_direct_absorption_at_1_per_μm_eV": 2.64, "onset_above_band_gap_eV": 0.11, "onset_of_direct_absorption_at_10_per_μm_eV": 2.9, "direct_absorption_at_589_nm_per_μm": 0, "efficiency_of_an_ideal_solar_cell_0.5_μm_thick_by_direct_absorption_percent": 7.4}, "ground_state": {"method": "r²SCAN+U", "program": "dft", "energy_above_hull_meV_per_atom": 87, "magnetic_order": "antiferromagnetic", "kind_of_order_is_decided_in_this_method": false}, "notes_on_the_results": {"notes": ["Every transition is moved up by 1.44 eV, which makes the least direct gap 2.64 eV, as in HSE06. The band gap in HSE06 is 2.53 eV, and without phonons nothing is absorbed between the two.", "The transition across r²SCAN+U's least direct gap is weak: its Kane energy 2|p|²/m is 0.01 eV, as a mean over polarisations. No transition at that point up to 3.0 eV higher has a mean Kane energy of 1 eV.", "The polarisations' onsets lie close together: their spread, from where one reaches 1 per μm to where all do, is 0.02 eV.", "Up to 10 eV, the mean ε₂, smoothed, has peaks of 0.85 at 2.9 eV, 6.9 at 6.2 eV and 6.7 at 8.7 eV.", "The mean index rises by 0.1510 from 656 to 486 nm, for an Abbe number of 9.6, which doesn't count, since the crystal absorbs at or near those wavelengths.", "Sunlight (AM1.5G) offers 5.8 mA/cm² above the band gap of 2.53 eV, of which a film 500 nm thick on a mirror, with no reflection at its front, absorbs 3.6 by direct transitions. With only the radiative loss of a perfect absorber with that gap, a film's efficiency would be 7.4%. That is as uncertain as the absorption near the edge.", "The shift exceeds the gap that it corrects, so the strength of the absorption near the edge is uncertain. Where that absorption is strong, the index is uncertain too, even at long wavelengths. In a magnet one shift for all transitions is crude, and those within an ion's own shell, which colour many such crystals, are missing. Its magnetic order, with its orbitals, has less symmetry than the given structure, and so adds to any difference between polarisations. Domains, or warmth, would average that part out."]}, "run_times": {"this_property": ["HSE06 single point with band energies (18 atoms, 45 k-points, bands at 11 k-points, spin-polarised): 75 s on 16 vCPUs (AMD EPYC).", "r²SCAN+U single point with independent-particle optics, 2 runs (18 atoms, 200 k-points, spin-polarised): 63 s (1 k-point for the optics, 53 empty bands) and 28 min (77 empty bands) on 16 vCPUs (AMD EPYC).", "Together these used 8.0 vCPU-hours."]}}